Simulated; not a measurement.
{"material": "A free film of polar orthorhombic (Pca2₁) ZrO2 with (111) faces, 5 layers of cations thick, at its crystal's own lattice, with 1 × (OH⁻ added on the polarisation's positive face and H⁺ added on its negative one) in the cell", "series": ["A free film of a compound in the phase polar orthorhombic (Pca2₁) with (111) faces, 5 layers of cations thick, at its crystal's own lattice, with 1 × (OH⁻ added on the polarisation's positive face and H⁺ added on its negative one) in the cell. What changes is the compound.", "A free film of polar orthorhombic (Pca2₁) ZrO2 with (111) faces, 5 layers of cations thick, at its crystal's own lattice. What changes is what cancels the polarisation's bound charge.", "A free film of polar orthorhombic (Pca2₁) ZrO2 with (111) faces, at its crystal's own lattice, with 1 × (OH⁻ added on the polarisation's positive face and H⁺ added on its negative one) in the cell. What changes is the thickness.", "A free film of polar orthorhombic (Pca2₁) ZrO2 with (111) faces, 5 layers of cations thick, with 1 × (OH⁻ added on the polarisation's positive face and H⁺ added on its negative one) in the cell. What changes is the strain.", "A free film of polar orthorhombic (Pca2₁) ZrO2 with (111) faces, 5 layers of cations thick, at its crystal's own lattice, with n × (OH⁻ added on the polarisation's positive face and H⁺ added on its negative one) in the cell. What changes is the number n."], "method": "Plane-wave PAW DFT in VASP 6.6.1, with static nuclei and a 600 eV cutoff, on a neutral periodic film of Zr20O41H2 with 14 Å of vacuum and a dipole correction. It was cut from the crystal's r²SCAN+rVV10 structure (indexed on a cell of 5.273, 5.062 and 5.085 Å at 90.0°, 90.0° and 90.0°), with a face of 7.175 × 7.310 Å at 60.8°. Energies are on a 1×2 k-mesh that is shifted off Γ. Levels are on a 2×2 one with Γ, which can miss a band's edge, and so are HSE06's energies, as differences from r²SCAN+rVV10's. One-shot HSE06 is HSE06's energy and levels on r²SCAN+rVV10's orbitals, without self-consistency. There is no vibrational energy, substrate or electrode. The learned potential PET-MAD, with an electrostatic term of ours, relaxed 792 arrangements of a face on 1 cut of the crystal, with the inside held, and then 48 whole films. It also relaxed 1 start made from the forms that like films take at another thickness or strain, in a smaller cell or in a like compound. With steps from PET-MAD, r²SCAN+rVV10 relaxed 3 structures, and this is the lowest that keeps the phase. The others ended +0.03 and +0.16 eV from it. No larger cell was searched, and no other phase unless this film or a like one fell into it. Every atom was free, with no symmetry. The other functionals' values are single points on that structure and on its crystal's. By our own marks, a film keeps its phase if at most a twentieth of its middle layers' bonds break, as few are new, and as vectors they lie within 0.35 Å of the crystal's on average. A bond that moves by over 1.2 Å counts as broken.", "known_errors": ["We have no measured energy for this sort of ending.", "The crystals' ionisation energies in HSE06, one-shot or self-consistent, against 9 from photoemission on oxides and GaN: 7% off on average (our mark is 10%), and 3 are too large in size; the changes between them are 71% off (mark 50%), and 24 of 27 go the right way. This missed our marks.", "A search with twice the effort, from another seed, found a lower form, by over 0.02 J/m², in 3 of 34 films with an ending or moved ions that keep their phase. The largest gain was 0.09 J/m², or 8% of their mean surface energy.", "The records give the forms so found, but a film with no such start may have missed as much.", "With hydrogen on the faces, the levels depend on which of several nearly tied arrangements is lowest. In 33 of our first 94 watered films with several forms, those within 0.1 eV of each other differed by over 0.5 eV in the vacuum's step, and by up to 1.9 eV, or 30% of an ionisation energy.", "In PBEsol, Quantum ESPRESSO's energies for each area differ from VASP's by 1.1% on average, in 82 of our bare films.", "On average over the 319 of our bare ZrO2 films that had both, one-shot HSE06 differs from self-consistent HSE06 by 0.2% in the energy for each area, +0.05 eV (+0.6%) in the ionisation energy and +0.12 eV (+2.4%) in the gap."], "thickness_at_the_crystal's_density_nm": 1.48, "r²SCAN+rVV10_phase": "Of the 53 bonds that its middle has as cut, it has broken 0, and it has made 0 new. As vectors they lie 0.03 Å from the crystal's. The coordination there is 6.8. So it keeps its phase.", "energies": {"about": "The film's energy over that of its crystal and the gases, for the area of its two faces, so it's their mean. The cell takes up 1 H2O, as free molecules at 0 K.", "surface_energy_J_per_m2": {"r²SCAN+rVV10": 1.167, "r²SCAN": 0.964, "PBEsol": 0.931, "LDA": 1.097, "one-shot HSE06": 0.916, "spread_as_percent_of_the_main_value": 22}, "the_compound's_usual_phase": "monoclinic (P2₁/c)", "the_film's_energy_over_that_phase's_crystal_and_the_gases_meV_per_cation": {"r²SCAN+rVV10": 368.1, "r²SCAN": 325.3, "PBEsol": 318.3, "LDA": 353.4, "one-shot HSE06": 323.9}, "its_own_crystal's_part_of_that_meV_per_cation": {"r²SCAN+rVV10": 34.8, "r²SCAN": 50.0, "PBEsol": 52.3, "LDA": 40.1, "one-shot HSE06": 62.4}, "energy_of_the_change_from_the_bare_film_eV": {"for": "each pair of charges", "r²SCAN+rVV10": -2.41, "r²SCAN": -2.197, "PBEsol": -2.055, "LDA": -2.495, "one-shot HSE06": -1.882, "methods_agree_on_the_sign": "yes"}}, "r²SCAN+rVV10_stress": {"about": "The film's stress beyond its crystal's, as the mean of its two faces. It's positive where a face would shrink, and x is along the cell's first axis.", "surface_stress_N_per_m": {"xx": 5.05, "yy": 2.72, "xy": 0.12}}, "r²SCAN+rVV10_polarisation": {"the_crystal's_bound_charge_by_formal_charges": "0.91 e on each face of the cell (32 μC/cm²), positive on the bottom", "opposite_charge_of_the_moved_ions_e": 1, "cations'_mean_shift_against_the_anions_along_x_y_and_the_normal_A": {"in_the_crystal": [0.205, -0.115, -0.169], "in_the_film's_middle": [0.207, -0.122, -0.182]}, "about_that_shift": "The film's is the crystal's, plus the mean change in each middle cation's offset from the centre of the 8 anions that are its nearest in the unstrained crystal. ", "that_shift_in_the_middle_along_the_crystal's_as_percent_of_it": 104}, "levels_eV": {"the_top's_vacuum_over_the_bottom's": {"r²SCAN+rVV10": -0.38, "r²SCAN": -0.39, "PBEsol": -0.36, "LDA": -0.36}, "about_the_edges": "Against the vacuum beside each face. The film's own edges are its last filled and first empty levels, wherever in the film they lie. The crystal's edges are those of the bulk, placed by the mean potential at the middle layers' cations, so they leave out surface states and confinement.", "the_film's_own_edges": {"r²SCAN+rVV10": {"top": {"ionisation_energy": 6.14, "electron_affinity": 2.03}, "bottom": {"ionisation_energy": 6.52, "electron_affinity": 2.42}, "gap": 4.1}, "one-shot HSE06": {"top": {"ionisation_energy": 6.9, "electron_affinity": 1.57}, "bottom": {"ionisation_energy": 7.28, "electron_affinity": 1.96}, "gap": 5.32}}, "the_crystal's_edges": {"r²SCAN+rVV10": {"top": {"ionisation_energy": 6.47, "electron_affinity": 2.08}, "bottom": {"ionisation_energy": 6.85, "electron_affinity": 2.47}, "gap": 4.39}, "one-shot HSE06": {"top": {"ionisation_energy": 7.21, "electron_affinity": 1.61}, "bottom": {"ionisation_energy": 7.6, "electron_affinity": 1.99}, "gap": 5.6}}, "change_in_the_crystal's_ionisation_energy_from_the_bare_film_as_the_faces'_mean": {"r²SCAN+rVV10": -0.78, "one-shot HSE06": -0.78, "methods_agree_on_the_sign": "yes"}}, "r²SCAN+rVV10_structure": {"about": "Coordinations are Hoppe's effective ones, with their weighted bond lengths. An anion's charge is Bader's, with its hydrogens'. A face's anions are those down to 1.2 Å under its outer layer of cations.", "space_group_within_0.05_A": "P1", "its_cut_leaves_two_like_faces": false, "the_crystal": {"coordination": 6.8, "bond_A": 2.148, "bader_charge_e": 2.68, "anions": ["4 O on 3 cations at 2.12 Å, -1.33 e", "4 O on 4 cations at 2.19 Å, -1.35 e"]}, "layers_of_cations_from_the_top": {"coordination": [5.8, 6.7, 6.8, 6.7, 6.0], "bond_A": [2.125, 2.147, 2.149, 2.148, 2.149], "bader_charge_e": [2.65, 2.68, 2.68, 2.68, 2.65]}, "spacings_between_them_A": [2.954, 2.969, 2.959, 2.976], "their_changes_from_the_crystal's_percent": [-0.4, 0.1, -0.3, 0.3], "each_face's_anions_and_any_foreign_ones_inside": {"top": ["1 O on 2 cations at 2.01 Å, -1.28 e", "4 O on 3 cations at 2.16 Å, -1.34 e", "2 O on 4 cations at 2.19 Å, -1.34 e", "1 OH on 2 cations at 2.22 Å, -0.71 e"], "bottom": ["1 O on 2 cations at 2.03 Å, -1.28 e", "4 O on 3 cations at 2.18 Å, -1.33 e", "2 O on 4 cations at 2.20 Å, -1.35 e", "1 OH on 2 cations at 2.27 Å, -0.70 e"]}, "cell_A": [[7.175, 0.0, 0.0], [3.572, 6.378, 0.0], [0.0, 0.0, 29.9]], "fractional_positions": {"H": "0.2907 0.3035 0.7662; 0.3742 0.8393 0.2338", "O": "0.2441 0.2578 0.7406; 0.7346 0.9627 0.7277; 0.3051 0.8603 0.7199; 0.7891 0.3353 0.7191; 0.1411 0.6360 0.7047; 0.6661 0.6839 0.6777; 0.1287 0.1851 0.6666; 0.5067 0.2685 0.6653; 0.9296 0.9506 0.6391; 0.3962 0.6460 0.6282; 0.9838 0.5444 0.6243; 0.4705 0.9922 0.6208; 0.7999 0.3366 0.6031; 0.3264 0.3607 0.5787; 0.7914 0.8630 0.5683; 0.1743 0.9500 0.5657; 0.5828 0.6347 0.5391; 0.0485 0.3401 0.5299; 0.6449 0.2270 0.5258; 0.1307 0.6771 0.5213; 0.4583 0.0212 0.5047; 0.9875 0.0438 0.4798; 0.4504 0.5418 0.4687; 0.8251 0.6396 0.4660; 0.2409 0.3160 0.4397; 0.7034 0.0288 0.4316; 0.3103 0.9091 0.4273; 0.7919 0.3609 0.4219; 0.1142 0.7057 0.4090; 0.6481 0.7274 0.3783; 0.1072 0.2263 0.3690; 0.4857 0.3239 0.3657; 0.8840 0.0034 0.3434; 0.3343 0.7364 0.3382; 0.9771 0.5897 0.3270; 0.4430 0.0485 0.3228; 0.7575 0.4092 0.3013; 0.3104 0.3983 0.2760; 0.7697 0.9001 0.2703; 0.0727 0.0553 0.2702; 0.4323 0.7215 0.2540", "Zr": "0.9760 0.9987 0.7028; 0.9821 0.4723 0.6951; 0.4702 0.0148 0.6947; 0.4693 0.5448 0.6932; 0.6608 0.6760 0.6017; 0.6451 0.1660 0.6004; 0.1412 0.2126 0.5963; 0.1276 0.7045 0.5922; 0.3214 0.3550 0.5031; 0.3099 0.8450 0.4996; 0.7990 0.8993 0.4972; 0.7886 0.3866 0.4935; 0.9820 0.0364 0.4042; 0.9679 0.5320 0.4003; 0.4572 0.5817 0.3984; 0.4489 0.0719 0.3946; 0.6393 0.7318 0.3048; 0.1191 0.2725 0.3015; 0.6308 0.2037 0.3007; 0.1204 0.7701 0.2924"}}, "run_times": ["a crystal's r²SCAN+rVV10 relaxation in VASP, with steps from PET-MAD, 2 runs (12 atoms): 274 to 1,361 s each on 16 vCPUs (AMD EPYC).", "a search of the faces with the learned potential PET-MAD, 5 runs (60 to 63 atoms): 288 to 628 s each on 16 vCPUs (AMD EPYC, Intel Xeon).", "a film's r²SCAN+rVV10 relaxation in VASP, with steps from PET-MAD, 6 runs (60 to 63 atoms): 636 to 2,165 s each on 16 vCPUs (AMD EPYC, Intel Xeon).", "relaxations with the learned potential PET-MAD, 3 runs (60 to 63 atoms): 39 to 103 s each on 8 vCPUs (AMD EPYC, Intel Xeon).", "a film's single points in VASP, in r²SCAN+rVV10, r²SCAN, PBEsol and the LDA, with Bader's charges by critic2, 2 runs (60 to 63 atoms): 1,182 to 2,123 s each on 16 vCPUs (AMD EPYC).", "a film's one-shot HSE06 single point in VASP, after one in r²SCAN+rVV10, 2 runs (60 to 63 atoms): 1,203 to 2,005 s each on 16 vCPUs (AMD EPYC).", "a crystal's single points in VASP, in r²SCAN+rVV10, r²SCAN, PBEsol and the LDA, with Bader's charges by critic2 (12 atoms): 209 s on 8 vCPUs (Intel Xeon).", "a crystal's one-shot HSE06 single point in VASP, after one in r²SCAN+rVV10, 3 runs (12 atoms): 171 to 297 s each on 8 vCPUs (AMD EPYC).", "a crystal's single points in VASP, in r²SCAN+rVV10, r²SCAN, PBEsol and the LDA, with Bader's charges by critic2, 2 runs (12 atoms): 179 to 240 s each on 16 vCPUs (AMD EPYC).", "a molecule's r²SCAN+rVV10 relaxation in VASP, and its single points in the other functionals (3 atoms): 457 s on 16 vCPUs (AMD EPYC)."]}